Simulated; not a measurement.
{"formula": "In2AlF9", "space_group": "P321", "property": "spin–orbit splittings at the band edges", "method": {"name": "r²SCAN with spin–orbit coupling", "program": "dft", "known_error": "In our tests on 11 semiconductors with no atom heavier than tellurium, r²SCAN's split-off energies were typically 5% under the measured ones (in Carrier and Wei, arXiv:cond-mat/0403409), while its gaps are usually too narrow, and its spin splittings have had only one test against measurement (Sakano et al., arXiv:1205.3005)."}, "notes": ["The bands, and so the gap, were made self-consistent with spin–orbit coupling, with no atom moved.", "The remaining notes are on the crystal's structure and ground state.", "The gap of a halide in r²SCAN is typically 25 to 35% too narrow, by our tests."], "structure": {"cell": {"a": 5.542, "c": 6.933}, "sites": [["In", "2d", "1/3", "2/3", 0.3164], ["Al", "1a", 0, 0, 0], ["F", "3f", 0.5434, 0, 0.5], ["F", "6g", 0.1501, 0.3089, 0.1491]], "relaxed_in": "r²SCAN", "starting_structure": "a calculated one, made by putting other elements into a structure from the Materials Project or the Crystallography Open Database and relaxing it with the learned potential PET-OMat"}, "values": {"r²SCAN_gap_without_the_coupling_eV": 5.54, "r²SCAN_gap_with_the_coupling_eV": 5.53, "valence_top_at": "A", "conduction_bottom_at": "Γ", "valence_spin_splitting_meV": 0, "valence_spin_splitting_coefficient_α_eV_Å": "under 0.05", "conduction_spin_splitting_meV": 0, "conduction_spin_splitting_coefficient_α_eV_Å": "under 0.05"}, "ground_state": {"method": "r²SCAN", "program": "dft", "energy_above_hull_meV_per_atom": 27, "magnetic_order": "none"}, "notes_on_the_results": {"notes": ["Without the coupling, neither edge is a threefold level that lies clear of the other bands, so no split-off energy is given.", "Spins at the valence edge: the band's two branches lie within 1 meV of each other. Near A they have no splitting that is linear in k, or one with a coefficient under 0.05 eV Å. The fit gives about 0.020, which is too small to be resolved here.", "Spins at the conduction edge: the band's two branches lie within 1 meV of each other. Near Γ they have no splitting that is linear in k, or one with a coefficient under 0.05 eV Å."]}, "run_times": {"this_property": ["r²SCAN+SOC single point with band energies (12 atoms, 4×4×4 k-mesh, with a search for the band edges over many further k-points): 17 s on 16 vCPUs (AMD EPYC)."]}}